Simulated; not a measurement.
{"formula": "Tl2OsBr6", "space_group": "I4/mmm", "property": "refractive index and optical absorption", "method": {"name": "r²SCAN+rVV10 by independent particles, moved to HSE06's gap, without excitons, local fields, phonons or spin–orbit coupling", "program": "dft", "known_error": "In our test on PbTe, whose gap spin–orbit coupling nearly closes, this method falsely made it a solar cell of 28% efficiency."}, "notes": ["Spin–orbit coupling, which is left out, may change the gap and this spectrum.", "The onsets share the error of HSE06's gap. In our one test on a magnet of a 4d or 5d metal HSE06's gap was about 2 eV wider than the measured one, and in 44 magnetic insulators of 3d metals it missed by 0.7 eV on average.", "The remaining notes are on the crystal's structure and ground state.", "Without a U, the gap in r²SCAN+rVV10 of a compound with moments on an open d shell can be several times too narrow.", "With spin–orbit coupling a gap in r²SCAN+rVV10 is usually too narrow, so it needn't be nearer the real one than the gap without.", "The magnetic orders were compared without spin–orbit coupling, which is strong on Os, and can change which is lowest.", "r²SCAN+rVV10 can choose the wrong magnetic order, or give one to a crystal that really has none."], "caution": "Some of these results are doubtful; see the notes after them.", "structure": {"cell": {"a": 7.388, "c": 9.66}, "sites": [["Tl", "4d", 0, 0.5, 0.25], ["Os", "2a", 0, 0, 0], ["Br", "4e", 0, 0, 0.2535], ["Br", "8h", 0.239, 0.239, 0]], "relaxed_in": "r²SCAN+rVV10", "starting_structure": "a calculated one, made by putting other elements into a structure from the Materials Project or the Crystallography Open Database and relaxing it with the learned potential PET-OMat"}, "values": {"refractive_index_at_long_wavelengths": 2.36, "electronic_permittivity": 5.57, "refractive_index_at_589_nm": 2.62, "refractive_index_at_589_nm_by_polarisation": {"across c": 2.55, "along c": 2.77}, "birefringence_at_long_wavelengths": 0.146, "birefringence_at_589_nm": 0.221, "abbe_number": null, "onset_of_direct_absorption_at_1_per_μm_eV": 1.57, "onset_above_band_gap_eV": 0.26, "onset_of_direct_absorption_at_10_per_μm_eV": 2.44, "direct_absorption_at_589_nm_per_μm": 1.4, "efficiency_of_an_ideal_solar_cell_0.5_μm_thick_by_direct_absorption_percent": 17.1}, "ground_state": {"method": "r²SCAN+rVV10", "program": "dft", "energy_above_hull_meV_per_atom": 0, "magnetic_order": "antiferromagnetic", "kind_of_order_is_decided_in_this_method": false}, "notes_on_the_results": {"notes": ["Spin–orbit coupling takes much of r²SCAN+rVV10's gap, so this spectrum, which lacks it, may be far from the real one.", "Every transition is moved up by 1.04 eV, which makes the least direct gap 1.48 eV, as in HSE06. The band gap in HSE06 is 1.31 eV, and without phonons nothing is absorbed between the two.", "The transition across r²SCAN+rVV10's least direct gap is forbidden or nearly so: its Kane energy 2|p|²/m is under 0.01 eV. The first transition at that point whose mean Kane energy is 1 eV or more lies 1.63 eV higher.", "The polarisations' onsets lie close together: their spread, from where one reaches 1 per μm to where all do, is 0.04 eV.", "Up to 8 eV, the mean ε₂, smoothed by 0.1 eV, has 5 peaks, of which the lowest in energy and the most prominent are 0.37 at 1.6 eV, 4.3 at 2.5 eV, 4.9 at 3.1 eV and 8.2 at 6.2 eV.", "Light of 589 nm lies above the direct gap, so the index there is the real part of a complex one, which we haven't tested and which can change fast with the wavelength. The mean index doesn't rise from 656 nm to 486, where it is 2.58 and 2.30, so it has no Abbe number.", "Sunlight (AM1.5G) offers 35.7 mA/cm² above the band gap of 1.31 eV, of which a film 500 nm thick on a mirror, with no reflection at its front, absorbs 18.6 by direct transitions. With only the radiative loss of a perfect absorber with that gap, a film's efficiency would be 17.1%. That is as uncertain as the absorption near the edge.", "The shift exceeds the gap that it corrects, so the strength of the absorption near the edge is uncertain. Where that absorption is strong, the index is uncertain too, even at long wavelengths. In a magnet one shift for all transitions is crude, and those within an ion's own shell, which colour many such crystals, are missing. With Tl, spin–orbit coupling could lower the edge by anything from almost nothing to about 1.2 eV, and no value from this spectrum is corrected for that. If p, d or f levels of Tl and Os form a band edge, spin–orbit coupling mixes them, which can brighten a weak or forbidden transition, though not one that parity forbids.", "The remaining notes are on the crystal's structure and ground state.", "The crystal's relaxation began in space group Fm-3m with 9 atoms in the primitive cell, and didn't keep that symmetry.", "The magnetic order is undecided, since the states that were compared may fill their orbitals differently.", "Against the structure on which the magnetic orders were first compared, the lowest one's relaxation strains the crystal by up to 4.9% and shifts atoms by up to 0.10 Å."]}, "run_times": {"this_property": ["HSE06 single point with band energies (18 atoms, 3×3×3 k-mesh, bands at 7 k-points, spin-polarised): 87 s on 16 vCPUs (Intel Xeon).", "r²SCAN+rVV10 single point with independent-particle optics (18 atoms, 72 k-points, 187 bands, k·p interpolation between the k-points, spin-polarised): 96 s on 16 vCPUs (Intel Xeon).", "r²SCAN+rVV10 single point with independent-particle optics (18 atoms, 72 k-points, 1 k-point for the optics, 34 empty bands, spin-polarised): 18 s on 16 vCPUs (Intel Xeon).", "Together these used 54 vCPU-minutes."]}}